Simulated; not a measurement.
{"formula": "Mg2PaPuO8", "space_group": "Cmmm", "property": "magnetic ordering temperature, exchange couplings and magnons", "method": {"name": "r²SCAN fit to collinear orders' energies, with a classical Monte Carlo", "program": "The DFT code and UppASD 6.0.2", "known_error": "Our tests had too few crystals with such spins to give its error."}, "notes": ["These values belong to the calculated collinear order, which may well not be the real one, and another order would have others.", "The couplings are from the energies of collinear orders, with the relaxed crystal held. 10 runs were made, in cells of up to 24 atoms. The k-meshes have 32 to 36 points.", "The Curie–Weiss temperature is much rougher than an ordering temperature, and can have the wrong sign where couplings compete.", "With the same couplings, quantum spins S would have mean-field and Curie–Weiss temperatures (S + 1)/S times as large as these classical ones.", "The remaining notes are on the crystal's structure and ground state.", "Few compounds of Pa have been made, so a missing competing phase is likelier than usual.", "A partly filled 5f shell has several states in r²SCAN, and a calculation can end in one that is up to 0.1 eV per atom above the lowest, with another gap and another ranking of the magnetic orders.", "r²SCAN puts the filled 5f levels of plutonium too high and the empty ones too low, so the real gap may be much wider than r²SCAN's, as it was by 1.5 to 2 eV in our tests of three dioxides.", "With spin–orbit coupling a gap in r²SCAN is usually too narrow, so it needn't be nearer the real one than the gap without.", "r²SCAN can choose the wrong magnetic order, or give one to a crystal that really has none."], "caution": "Some of these results are doubtful; see the notes after them.", "values": {"neel_temperature_K": null}, "structure": {"cell": {"a": 6.589, "b": 6.628, "c": 6.948}, "sites": [["Mg", "4k", 0, 0, 0.2429], ["Pa", "2b", 0.5, 0, 0], ["Pu", "2c", 0.5, 0, 0.5], ["O", "4g", 0.1942, 0, 0], ["O", "4h", 0.2125, 0, 0.5], ["O", "8n", 0, 0.3051, 0.2699]], "relaxed_in": "r²SCAN", "starting_structure": "a calculated one from the Alexandria database"}, "ground_state": {"method": "r²SCAN", "program": "dft", "energy_above_hull_meV_per_atom": 51, "magnetic_order": "antiferromagnetic"}, "notes_on_the_results": {"notes": ["Because of the f moments of Pu, none of the figures below is given as a value.", "They are fitted to E = −Σ J e·e over pairs of unit vectors, so a positive J favours parallel spins. There are 4 couplings, out to 8.4 Å, which take in those of longer bonds. Of the couplings, 1 is too small to tell from none, and taken as none. The fit has no separate term for one bond within that reach, at 6.63 Å, so its coupling is either missing or taken in by others. The fit misses the energies by 0.02 meV per spin, where those energies span 1.0 meV per spin. The spins are Pu 1.0 μB, by the orders' net moments. Spin–orbit coupling is left out, and the functional describes the f moments of Pu badly, so what follows may be far from the truth.", "The chief couplings in meV, each with the first atom's number of such neighbours and how their spins lie: Pu–Pu +0.10 (4 at 4.67 Å, half opposed), −0.38 (2 at 6.59 Å, opposed), +0.02 (2 at 6.95 Å, parallel).", "All of one atom's couplings add up to: Pu +0.80 meV. In such a sum each counts as positive where it favours this order. In the model, parallel spins lie 0.55 meV per spin above this order, with the structure held.", "Cooled in UppASD, the model ends in a spiral or canted state, 0.01 meV per spin below this order. That gain is 3.4% of the cooled state's energy. In that state the Pu–Pu pairs at 4.67 Å that are opposed in this order have a mean cosine of +0.12, and the Pu–Pu pairs at 4.67 Å that are parallel in this order have a mean cosine of +0.17. The gain is under twice what the fit misses its own energies by, so it doesn't show which state is really lower.", "In a classical Monte Carlo (UppASD) the cooled state orders at 0.93 K, against 3.1 K in mean field. That state isn't the collinear order that was calculated. The Curie–Weiss temperature is −1.2 K for these classical spins.", "The remaining notes are on the crystal's structure and ground state.", "The ground state's moments on plutonium are the spins alone, without the orbital moments that spin–orbit coupling brings. The real moments on plutonium, and their order, may be quite different, or they may vanish."]}, "run_times": {"this_property": ["r²SCAN single point, 2 runs (24 atoms, 36 k-points, spin-polarised): 24 to 29 s each on 16 vCPUs (Intel Xeon).", "r²SCAN single point, 8 runs (24 atoms, spin-polarised): from 25 s to 2.1 min (both of those: 32 k-points) on 4 vCPUs, summing to 10 min.", "UppASD, classical Heisenberg Monte Carlo temperature scan with the model's ground state and spin waves (2 spins and 8 couplings per cell, supercells of some thousands of spins): 20 s on 16 vCPUs (AMD EPYC).", "Together these used 60 vCPU-minutes."]}}